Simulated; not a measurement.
{"material": "amorphous SiO₂/largely crystalline HfO₂ with an oxide layer of Ba, at 10.9×10¹⁴ cations/cm²", "family": "thinner and thicker dipole layers between amorphous silica and largely crystalline hafnia", "design": {"dopant": "Ba", "codopant": null, "share": 50, "cations": 12}, "added_cations_1e14_per_cm2": {"Ba": 10.88}, "method": "Learned potentials made this structure. NEP89 quenched the two films, and PET-MAD relaxed them, and then, with every mass set to 25 u, melted the middle of the stack at 5000 K, held it at 3200 K for 4.5 ps, cooled it to 1400 K in 9 ps and then to 100 K, and relaxed it. r²SCAN at 500 eV (PAW, Γ point, dipole correction) then relaxed it for up to 12 steps, towards 0.12 eV/Å. Atoms tagged 0 stayed where the potentials put them, and those tagged 2 moved as one body. The undoped stacks' and crystalline oxides' values were calculated beforehand in the DFT code, with the same PAW files. A threshold shift is the vacuum step of a blank, which is the same stack with a layer of HfO₂, less this stack's. The blank's layer has as many cations as this one. What HSE06 adds to the blank is taken from a blank with eight. No cell was tested for whether bonds still join the silica to the hafnia.", "check_against_measurements": "At this dose the method failed its check. With La, Al and Y, mean shifts from the blank were 0.37 V off, where predicting no shift gives 0.29, though the three came out in the measured order. From the stack with no layer, which wasn't the check's zero, they were 0.20 V off. The measured values were interpolated or scaled from other doses, and the other elements and quantities are unchecked at this one. No measured shift was compared for Ba.", "limits": "There is no silicon channel, gate metal or fixed charge, and the layer was put at the interface by hand. The potentials have no explicit long-range electrostatics. PET-MAD's energies favour large dipoles more than r²SCAN's do, so it probably exaggerates differences between layers. The slab's free faces can set its gap. The melt's height is fixed by an assumed volume for each oxide, which the added thickness mostly repeats.", "note": "This is one small glass. Its step scatters from glass to glass by 0.6 to 1.2 V, depending on the layer, so only the mean of many is a prediction. A state's shares are as the DFT code divides it among the atoms, and another division would give other shares.", "zero_of_the_shifts": "The blank only adds HfO₂ to HfO₂, which should shift nothing, yet its vacuum step lies 0.41 ± 0.05 V from that of the stack with no layer, for an unknown cause. So the zero of these shifts is unsure by about that much, and those from the blank were mostly more negative than the measured ones.", "threshold_shift_of_all_cells_V": {"mean": -1.905, "standard_error": 0.092, "cells": 128, "mean_from_the_stack_with_no_layer": -1.495}, "r2SCAN": {"vacuum_step_hafnia_less_silica_eV": 0.089, "slab_gap_eV": 3.891, "highest_filled_state_shares": {"Si": 0.0, "O": 0.89, "Hf": 0.01, "Ba": 0.1}, "lowest_empty_state_shares": {"Si": 0.06, "O": 0.57, "Hf": 0.04, "Ba": 0.33}, "threshold_shift_V": -1.542, "largest_force_left_eV_per_angstrom": 0.097, "dopants": {"Ba": {"effective_coordination_number": 5.58, "oxygen_bond_angstrom": 2.697, "share_of_its_oxygens_on_Si": 0.58, "share_of_its_oxygens_on_Hf": 0.42}}, "Si_O_Si_bridges": 41, "oxygens_on_one_Si": 14, "O_O_bonds": 0}, "structure_from_the_learned_potentials": {"cell_angstrom": [10.5, 10.5, 31.0], "elements": "Si O O O O Si O Si O O O O O O O O Si O O O O Si Si O Si Si Si Si O O O O O O O O O Si O O O Si Si O O O Si O Si Si Si Si O O Si O O O O O O O Si Si O O Si Si O Si O O O O O O O Hf O O O O O O Hf Hf Hf Hf Hf Hf Hf O O Hf Hf Hf Hf Hf Hf Hf Hf Hf Hf O O O O O Hf O O O Hf O O Hf O O O O O O O O O O O O O Hf O O Hf O O O O O Hf O O O O O O O O Ba Ba Ba Ba Ba O O O Ba O Ba O O Ba O Ba O Ba Ba Ba O", "tags": "000001100110010111111111100010001000000110111110011101001001010011111110221112121112121112222121111112212212211121221112221222122211222211122112111111111111111111111111", "positions_angstrom": [[9.438, 1.567, 7.204], [3.667, 6.087, 7.363], [10.252, 8.343, 5.584], [7.912, 2.169, 7.357], [0.241, 3.894, 8.485], [0.384, 8.834, 11.608], [5.296, 2.955, 11.371], [0.986, 3.529, 7.112], [6.335, 0.138, 7.118], [6.154, 6.326, 11.848], [6.524, 0.517, 11.233], [3.45, 8.221, 8.887], [4.907, 9.695, 5.227], [1.121, 1.996, 10.942], [9.073, 8.654, 8.083], [9.591, 2.286, 15.94], [8.311, 2.538, 17.017], [5.326, 5.091, 14.025], [1.405, 3.804, 12.767], [3.239, 6.221, 10.824], [2.043, 8.571, 11.745], [6.189, 7.287, 10.552], [5.526, 6.565, 13.412], [0.394, 5.106, 10.773], [9.818, 4.788, 9.538], [6.342, 1.71, 7.474], [2.511, 9.424, 8.297], [1.383, 8.343, 5.787], [10.238, 8.598, 13.028], [2.467, 2.821, 7.234], [5.47, 8.047, 7.167], [5.261, 2.635, 6.658], [6.521, 7.552, 14.168], [9.355, 0.16, 6.423], [1.267, 4.969, 6.438], [10.402, 2.577, 6.348], [9.43, 6.233, 8.824], [3.481, 10.419, 5.638], [10.253, 1.352, 8.598], [1.789, 10.398, 9.339], [5.519, 6.558, 9.265], [2.72, 5.62, 6.117], [5.11, 10.097, 11.563], [8.575, 4.018, 10.092], [5.882, 1.981, 8.992], [5.373, 8.628, 10.953], [1.316, 2.158, 12.639], [7.583, 8.795, 5.838], [6.082, 9.27, 6.303], [5.538, 1.647, 10.516], [2.76, 7.082, 12.034], [9.119, 7.682, 9.372], [2.229, 6.995, 5.353], [10.39, 10.323, 11.038], [9.071, 9.065, 6.494], [2.196, 9.582, 5.068], [0.068, 1.606, 13.514], [1.453, 8.596, 7.393], [3.56, 4.339, 5.45], [7.718, 7.762, 10.225], [3.37, 10.364, 7.279], [10.346, 7.93, 10.383], [4.518, 7.212, 8.176], [3.714, 2.834, 6.137], [7.985, 1.586, 13.847], [1.547, 6.316, 12.87], [9.368, 1.29, 14.633], [0.485, 5.147, 12.404], [4.894, 10.144, 13.126], [0.577, 0.802, 9.929], [2.676, 1.573, 13.191], [3.457, 1.497, 5.208], [0.211, 9.824, 23.905], [3.715, 2.05, 24.113], [1.21, 6.374, 16.501], [8.97, 1.934, 18.436], [10.424, 6.062, 19.817], [7.214, 0.577, 25.494], [7.111, 3.397, 20.319], [7.21, 9.823, 23.907], [1.972, 3.366, 22.264], [5.412, 3.384, 22.303], [7.167, 0.893, 20.25], [5.462, 6.984, 25.925], [7.263, 4.857, 21.76], [3.713, 0.576, 25.493], [8.873, 2.138, 20.599], [5.414, 2.055, 20.718], [8.923, 7.431, 19.826], [1.962, 8.415, 24.39], [8.963, 3.168, 24.409], [8.961, 4.542, 25.879], [1.964, 1.727, 25.929], [7.244, 9.972, 21.786], [5.463, 8.414, 24.39], [0.058, 9.824, 21.753], [1.887, 2.353, 20.46], [3.53, 1.815, 17.518], [5.583, 7.368, 20.424], [3.661, 4.744, 21.843], [3.833, 9.818, 21.776], [7.212, 5.834, 25.504], [3.712, 5.834, 25.504], [3.725, 3.568, 20.207], [8.962, 6.983, 25.925], [5.461, 9.788, 25.857], [8.884, 3.42, 22.23], [1.96, 4.542, 25.878], [5.464, 3.166, 24.41], [5.358, 5.89, 21.807], [1.79, 2.175, 18.396], [0.418, 0.954, 20.545], [0.212, 5.833, 25.503], [3.945, 3.282, 16.338], [3.71, 4.574, 23.924], [0.213, 0.577, 25.493], [8.927, 0.671, 22.003], [5.059, 1.691, 18.731], [8.926, 8.65, 22.223], [0.211, 4.575, 23.923], [5.462, 4.542, 25.878], [7.213, 4.576, 23.924], [1.95, 9.036, 22.165], [0.213, 2.052, 24.114], [8.965, 9.787, 25.858], [1.961, 6.983, 25.923], [4.174, 8.891, 20.059], [3.713, 7.298, 24.108], [0.211, 7.297, 24.106], [8.963, 8.413, 24.39], [7.16, 8.721, 20.141], [0.104, 3.498, 20.305], [1.964, 3.166, 24.41], [8.963, 1.726, 25.931], [7.212, 7.297, 24.107], [7.214, 2.052, 24.115], [5.5, 0.58, 22.082], [8.941, 5.968, 21.932], [0.166, 5.014, 21.662], [5.465, 1.726, 25.932], [1.964, 9.789, 25.858], [2.059, 5.883, 21.505], [5.513, 8.561, 22.27], [3.708, 9.822, 23.905], [4.563, 6.473, 19.012], [7.23, 6.12, 20.007], [8.212, 4.141, 17.129], [3.107, 3.938, 10.153], [5.882, 4.547, 18.092], [9.536, 7.152, 15.388], [6.452, 10.107, 17.971], [0.164, 4.42, 17.832], [3.467, 0.186, 16.494], [3.938, 7.243, 13.213], [6.983, 1.752, 16.598], [2.81, 5.152, 15.015], [8.849, 7.907, 17.936], [2.155, 7.333, 19.178], [4.235, 0.593, 10.584], [9.503, 10.285, 15.236], [7.826, 9.516, 13.094], [3.336, 1.041, 20.879], [0.001, 10.451, 17.875], [10.434, 8.868, 19.998], [2.589, 9.764, 14.279], [5.306, 2.16, 14.309], [7.641, 3.951, 12.331], [9.674, 5.25, 13.268]]}, "structure_after_r2SCAN": {"cell_angstrom": [10.5, 10.5, 31.0], "elements": "Si O O O O Si O Si O O O O O O O O Si O O O O Si Si O Si Si Si Si O O O O O O O O O Si O O O Si Si O O O Si O Si Si Si Si O O Si O O O O O O O Si Si O O Si Si O Si O O O O O O O Hf O O O O O O Hf Hf Hf Hf Hf Hf Hf O O Hf Hf Hf Hf Hf Hf Hf Hf Hf Hf O O O O O Hf O O O Hf O O Hf O O O O O O O O O O O O O Hf O O Hf O O O O O Hf O O O O O O O O Ba Ba Ba Ba Ba O O O Ba O Ba O O Ba O Ba O Ba Ba Ba O", "tags": "000001100110010111111111100010001000000110111110011101001001010011111110221112121112121112222121111112212212211121221112221222122211222211122112111111111111111111111111", "positions_angstrom": [[9.438, 1.567, 7.204], [3.667, 6.087, 7.363], [10.252, 8.343, 5.584], [7.912, 2.169, 7.357], [0.241, 3.894, 8.485], [0.379, 8.839, 11.582], [5.186, 2.984, 11.319], [0.986, 3.529, 7.112], [6.335, 0.138, 7.118], [6.157, 6.364, 11.826], [6.429, 0.53, 11.16], [3.45, 8.221, 8.887], [4.907, 9.695, 5.227], [1.068, 2.058, 10.835], [9.073, 8.654, 8.083], [9.208, 2.443, 15.676], [7.869, 2.754, 16.642], [5.293, 5.174, 14.019], [1.481, 3.826, 12.642], [3.266, 6.244, 10.821], [2.028, 8.562, 11.69], [6.174, 7.311, 10.525], [5.512, 6.62, 13.372], [0.429, 5.186, 10.764], [9.842, 4.805, 9.563], [6.342, 1.71, 7.474], [2.511, 9.424, 8.297], [1.383, 8.343, 5.787], [10.224, 8.6, 12.992], [2.467, 2.821, 7.234], [5.47, 8.047, 7.167], [5.261, 2.635, 6.658], [6.508, 7.621, 14.112], [9.355, 0.16, 6.423], [1.267, 4.969, 6.438], [10.402, 2.577, 6.348], [9.43, 6.233, 8.824], [3.481, 10.419, 5.638], [10.253, 1.352, 8.598], [1.776, 10.393, 9.324], [5.526, 6.548, 9.245], [2.72, 5.62, 6.117], [5.013, 10.114, 11.496], [8.61, 4.023, 10.12], [5.87, 2.011, 8.972], [5.351, 8.655, 10.88], [1.194, 2.221, 12.522], [7.583, 8.795, 5.838], [6.082, 9.27, 6.303], [5.46, 1.674, 10.474], [2.767, 7.092, 12.029], [9.11, 7.678, 9.362], [2.229, 6.995, 5.353], [10.401, 10.346, 11.041], [9.071, 9.065, 6.494], [2.196, 9.582, 5.068], [-0.167, 1.882, 13.317], [1.453, 8.596, 7.393], [3.56, 4.339, 5.45], [7.704, 7.782, 10.197], [3.37, 10.364, 7.279], [10.334, 7.962, 10.35], [4.518, 7.212, 8.176], [3.714, 2.834, 6.137], [7.772, 1.614, 13.553], [1.604, 6.332, 12.92], [9.139, 1.438, 14.372], [0.545, 5.173, 12.416], [4.751, 10.16, 13.043], [0.572, 0.805, 9.909], [2.442, 1.441, 13.08], [3.457, 1.497, 5.208], [-0.566, 9.967, 23.472], [2.938, 2.193, 23.68], [0.805, 6.791, 16.486], [8.289, 2.0, 18.062], [9.629, 6.157, 19.396], [6.437, 0.721, 25.06], [6.404, 3.561, 19.929], [6.433, 9.967, 23.473], [1.221, 3.446, 21.848], [4.636, 3.568, 21.861], [6.408, 1.054, 19.86], [4.685, 7.128, 25.491], [6.476, 5.042, 21.326], [2.936, 0.719, 25.059], [8.151, 2.273, 20.199], [4.683, 2.212, 20.332], [8.182, 7.575, 19.381], [1.185, 8.558, 23.956], [8.186, 3.311, 23.976], [8.184, 4.685, 25.445], [1.187, 1.871, 25.496], [6.473, 10.091, 21.353], [4.686, 8.558, 23.956], [-0.71, 9.954, 21.359], [1.158, 2.455, 20.049], [2.956, 2.132, 17.17], [4.83, 7.543, 19.797], [2.853, 4.864, 21.423], [3.102, 9.96, 21.354], [6.435, 5.978, 25.07], [2.935, 5.978, 25.07], [2.879, 3.747, 19.739], [8.185, 7.127, 25.491], [4.684, 9.932, 25.423], [8.165, 3.59, 21.793], [1.183, 4.685, 25.445], [4.686, 3.31, 23.977], [4.487, 6.038, 21.136], [1.132, 2.182, 17.98], [-0.29, 1.056, 20.172], [-0.565, 5.977, 25.069], [3.269, 3.684, 16.087], [2.933, 4.718, 23.491], [-0.564, 0.721, 25.059], [8.168, 0.808, 21.583], [4.516, 2.077, 18.306], [8.139, 8.79, 21.791], [-0.566, 4.719, 23.489], [4.685, 4.686, 25.444], [6.436, 4.72, 23.49], [1.203, 9.184, 21.724], [-0.564, 2.196, 23.68], [8.188, 9.93, 25.424], [1.184, 7.127, 25.489], [3.376, 9.022, 19.625], [2.936, 7.441, 23.674], [-0.566, 7.441, 23.672], [8.186, 8.557, 23.956], [6.4, 8.886, 19.651], [-0.612, 3.602, 19.85], [1.187, 3.31, 23.976], [8.186, 1.87, 25.498], [6.435, 7.441, 23.673], [6.437, 2.196, 23.682], [4.748, 0.729, 21.686], [8.153, 6.12, 21.533], [-0.657, 5.116, 21.236], [4.688, 1.87, 25.498], [1.186, 9.932, 25.424], [1.245, 5.991, 21.132], [4.762, 8.694, 21.8], [2.931, 9.966, 23.471], [4.032, 6.809, 18.133], [6.505, 6.272, 19.566], [7.903, 4.361, 16.789], [3.022, 3.99, 10.115], [5.529, 4.681, 17.665], [9.127, 7.216, 15.199], [5.859, 10.457, 17.491], [-0.162, 4.535, 17.413], [3.372, 0.584, 16.099], [3.964, 7.34, 13.162], [6.483, 2.149, 16.127], [2.982, 6.119, 15.572], [8.172, 8.114, 17.52], [1.349, 7.524, 18.989], [4.157, 0.618, 10.503], [9.349, 10.444, 14.958], [7.771, 9.591, 12.908], [2.674, 1.174, 20.377], [-0.58, 10.549, 17.558], [9.696, 8.973, 19.622], [2.407, 9.752, 14.198], [4.79, 2.399, 14.085], [7.603, 3.97, 12.35], [9.698, 5.244, 13.231]]}, "run_times": ["melt and quench of 2 cells with the learned potential PET-MAD, 64 runs (168 atoms): 2,013 to 5,289 s each on 4 vCPUs (AMD EPYC, Intel Xeon).", "r²SCAN relaxation, 127 runs (168 atoms): 137 to 1,746 s each on 16 vCPUs (AMD EPYC, Intel Xeon).", "HSE06 single point, 4 runs (168 atoms): 495 to 1,125 s each on 16 vCPUs (AMD EPYC, Intel Xeon).", "r²SCAN relaxation (168 atoms): 643 s on 16 vCPUs (AMD EPYC)."]}